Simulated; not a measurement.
{"formula": "AgAl(SeO4)2", "space_group": "C2/m", "property": "band gap under pressure", "method": {"name": "r²SCAN, from cells of slightly less and more volume with the shape and atoms relaxed, at 0 K", "program": "dft", "known_error": "In our tests of r²SCAN on nine mostly stiff crystals without moments, the gap's dE/d ln V was on average 1.0 eV from the measured one and its dE/dP 7 meV per GPa, though a soft crystal's error per GPa can be many times that."}, "notes": ["The remaining notes are on the crystal's structure and ground state.", "r²SCAN puts Cu's and Ag's filled d levels too high, so such a compound's gap is typically 0.8 to 1.5 eV too narrow, and can close."], "caution": "Some of these results are doubtful; see the notes after them.", "structure": {"cell": {"a": 8.101, "b": 5.314, "c": 7.237, "beta": 87.74}, "sites": [["Ag", "2a", 0, 0, 0], ["Al", "2c", 0, 0, 0.5], ["Se", "4i", 0.3627, 0, 0.2863], ["O", "4i", 0.2276, 0, 0.4617], ["O", "4i", 0.2903, 0, 0.0822], ["O", "8j", 0.0172, 0.2488, 0.6905]], "relaxed_in": "r²SCAN", "starting_structure": "a calculated one, made by putting other elements into a structure from the Materials Project or the Crystallography Open Database and relaxing it with the learned potential PET-OMat"}, "values": {"gap_slope_with_pressure_meV_per_GPa": 16.8, "gap_slope_with_log_volume_eV": -0.62, "least_direct_gap_slope_with_log_volume_eV": null, "hydrostatic_bulk_modulus_GPa": 36.6}, "ground_state": {"method": "r²SCAN", "program": "dft", "energy_above_hull_meV_per_atom": 0, "band_gap_eV": 2.39, "magnetic_order": "none"}, "notes_on_the_results": {"notes": ["With 2% less and more volume (steps of 0.02 in ln V), and the shape and atoms relaxed, the pressure changes by +0.84 and −0.63 GPa, which is a bulk modulus of 36.6 GPa. Each 1% of volume changes a by 0.32%, b by 0.03% and c by 0.62%, and the angles too.", "The r²SCAN gap changes by +15 meV when squeezed and by −10 meV when stretched, so dE/d ln V is −0.62 eV and dE/dP is 16.8 meV per GPa.", "The least direct gap changes by −62 meV when squeezed and by −31 meV when stretched. Those make no single slope. The squeezed side alone gives a dE/d ln V of 3.10 eV and the stretched side −1.54, and neither counts as a result.", "A slope of under 1 eV in the volume is within the method's error, so even its sign is unsure."]}, "run_times": {"this_property": ["r²SCAN relaxation in a fixed cell, 7 runs (12 atoms, 240 k-points): from 11 s (2 steps) to 20 s (5 steps) on 16 vCPUs (AMD EPYC), summing to 1.9 min.", "r²SCAN single point with band energies, 3 runs (12 atoms, 64 k-points): from 9 s (bands at 54 k-points) to 10 s (bands at 43 k-points) on 4 vCPUs (AMD EPYC), summing to 29 s.", "Together these used 33 vCPU-minutes."]}}